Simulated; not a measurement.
{"series": "Al through monolayer 1H-MoS₂ with no defect, under biaxial tension", "what_changes": "the strain", "about": "These values are gathered from the members' own records, and the series may have further members that aren't given here. A pair of members is compared in the methods that have both. The methods disagree on it if two put it in opposite orders, each by more than any stated margin, and it's otherwise too close to tell if one is within that margin. Signs are counted likewise. A percentage is null where the mean size is within the margin. Agreement between methods doesn't show that they're right.", "quantities": [{"quantity": "the barrier for one neutral atom to pass through, from where it lands on the upper face (0 where it falls into the opening; a low one can hide a deep trap, as it leaves out the energy to get away), in eV", "methods_and_checks": ["Plane-wave PAW DFT in our DFT code, on a neutral, free-standing sheet. r²SCAN+rVV10 (in TaS₂ and NbS₂, rev-vdW-DF2) relaxed the minima and paths, which the learned potential PET-MAD-S 1.6 proposed, and the other functionals are single points at its structures. The barriers are unchecked, as we found no measured one for a metal's passage through a known opening. Against related measurements, mostly on supported sheets or bulk crystals, r²SCAN+rVV10 missed two of our marks. Taking a top under the free atom's energy plus 0.3 eV as passable, it gave 4 of 5 reported outcomes (3 of them inferred with DFT's help), but not the only one that was blocked, Au at bilayer silica. For K on graphene it gave a binding 46% (0.46 eV) stronger, and a height just over 7% lower, than those on graphite, against marks of 25% and 7%. It met our marks on 6 bond lengths in graphene's holes (1.2% off on average; 4 are EXAFS fits of N-doped carbon powders) and on adatoms' sites and magnetism (5 of 6 right, but not Co's site). The search can miss a lower path or minimum. A second one, with other random starts and twice the effort, moved 5 of 58 random cases' barriers by over 0.1 eV: one down by 0.4 eV (53%), and four up by 8 to 14%. Another learned potential led DFT to a barrier over 0.1 eV lower in 2 of 27 (by 4 to 5%), and to such a deeper minimum in 1 of 28 (by 7% of its binding). Cells about twice as large moved 10 barriers by 0.05 eV on average (1.5% of their mean, but 45% of the smallest), and their binding energies by up to 7%, though the cases that depend most on the k-mesh weren't among them. In 4 cases VASP, on the same structures, differed by up to 0.02 eV in the barrier (at most 8%) and up to 0.13 eV in the binding energy (29% of that one)."], "members": [{"member": "0%", "r²SCAN+rVV10": 3.46, "HSE06+rVV10": 3.06, "rev-vdW-DF2": 3.8, "RPBE": 3.8}, {"member": "2%", "r²SCAN+rVV10": 2.74, "HSE06+rVV10": 2.47, "rev-vdW-DF2": 3.09, "RPBE": 3.06}, {"member": "4%", "r²SCAN+rVV10": 2.02, "HSE06+rVV10": 1.68, "rev-vdW-DF2": 2.4, "RPBE": 2.38}, {"member": "6%", "r²SCAN+rVV10": 1.31, "HSE06+rVV10": 0.86, "rev-vdW-DF2": 1.75, "RPBE": 1.74}], "agreement": {"margin": 0.1, "all methods": {"on_each_member's_sign": {"agree": 4, "disagree": 0}, "on_each_pair's_order": {"agree": 6, "disagree": 0}}, "HSE06+rVV10 against r²SCAN+rVV10": {"on_each_member's_sign": {"agree": 4, "disagree": 0}, "on_each_pair's_order": {"agree": 6, "disagree": 0}, "mean_difference": -0.365, "mean_absolute_difference_as_percent_of_the_mean_size": 15.3, "mean_absolute_difference_in_changes_between_members_as_percent_of_their_mean_size": 8.4}, "rev-vdW-DF2 against r²SCAN+rVV10": {"on_each_member's_sign": {"agree": 4, "disagree": 0}, "on_each_pair's_order": {"agree": 6, "disagree": 0}, "mean_difference": 0.377, "mean_absolute_difference_as_percent_of_the_mean_size": 15.8, "mean_absolute_difference_in_changes_between_members_as_percent_of_their_mean_size": 4.6}, "RPBE against r²SCAN+rVV10": {"on_each_member's_sign": {"agree": 4, "disagree": 0}, "on_each_pair's_order": {"agree": 6, "disagree": 0}, "mean_difference": 0.362, "mean_absolute_difference_as_percent_of_the_mean_size": 15.2, "mean_absolute_difference_in_changes_between_members_as_percent_of_their_mean_size": 4.9}}}, {"quantity": "the atom's binding energy in the deepest minimum that was found at the opening with the sheet's atoms in their places, from the free atom (positive where it binds), in eV", "methods_and_checks": ["Plane-wave PAW DFT in our DFT code, on a neutral, free-standing sheet. r²SCAN+rVV10 (in TaS₂ and NbS₂, rev-vdW-DF2) relaxed the minima and paths, which the learned potential PET-MAD-S 1.6 proposed, and the other functionals are single points at its structures. The barriers are unchecked, as we found no measured one for a metal's passage through a known opening. Against related measurements, mostly on supported sheets or bulk crystals, r²SCAN+rVV10 missed two of our marks. Taking a top under the free atom's energy plus 0.3 eV as passable, it gave 4 of 5 reported outcomes (3 of them inferred with DFT's help), but not the only one that was blocked, Au at bilayer silica. For K on graphene it gave a binding 46% (0.46 eV) stronger, and a height just over 7% lower, than those on graphite, against marks of 25% and 7%. It met our marks on 6 bond lengths in graphene's holes (1.2% off on average; 4 are EXAFS fits of N-doped carbon powders) and on adatoms' sites and magnetism (5 of 6 right, but not Co's site). The search can miss a lower path or minimum. A second one, with other random starts and twice the effort, moved 5 of 58 random cases' barriers by over 0.1 eV: one down by 0.4 eV (53%), and four up by 8 to 14%. Another learned potential led DFT to a barrier over 0.1 eV lower in 2 of 27 (by 4 to 5%), and to such a deeper minimum in 1 of 28 (by 7% of its binding). Cells about twice as large moved 10 barriers by 0.05 eV on average (1.5% of their mean, but 45% of the smallest), and their binding energies by up to 7%, though the cases that depend most on the k-mesh weren't among them. In 4 cases VASP, on the same structures, differed by up to 0.02 eV in the barrier (at most 8%) and up to 0.13 eV in the binding energy (29% of that one)."], "members": [{"member": "0%", "r²SCAN+rVV10": 1.57, "HSE06+rVV10": 1.68, "rev-vdW-DF2": 1.5, "RPBE": 0.99}, {"member": "2%", "r²SCAN+rVV10": 1.89, "HSE06+rVV10": 2.03, "rev-vdW-DF2": 1.8, "RPBE": 1.3}, {"member": "4%", "r²SCAN+rVV10": 2.19, "HSE06+rVV10": 2.37, "rev-vdW-DF2": 2.08, "RPBE": 1.58}, {"member": "6%", "r²SCAN+rVV10": 2.47, "HSE06+rVV10": 2.75, "rev-vdW-DF2": 2.31, "RPBE": 1.82}], "agreement": {"margin": 0.1, "all methods": {"on_each_member's_sign": {"agree": 4, "disagree": 0}, "on_each_pair's_order": {"agree": 6, "disagree": 0}}, "HSE06+rVV10 against r²SCAN+rVV10": {"on_each_member's_sign": {"agree": 4, "disagree": 0}, "on_each_pair's_order": {"agree": 6, "disagree": 0}, "mean_difference": 0.177, "mean_absolute_difference_as_percent_of_the_mean_size": 8.7, "mean_absolute_difference_in_changes_between_members_as_percent_of_their_mean_size": 18.3}, "rev-vdW-DF2 against r²SCAN+rVV10": {"on_each_member's_sign": {"agree": 4, "disagree": 0}, "on_each_pair's_order": {"agree": 6, "disagree": 0}, "mean_difference": -0.107, "mean_absolute_difference_as_percent_of_the_mean_size": 5.3, "mean_absolute_difference_in_changes_between_members_as_percent_of_their_mean_size": 9.7}, "RPBE against r²SCAN+rVV10": {"on_each_member's_sign": {"agree": 4, "disagree": 0}, "on_each_pair's_order": {"agree": 6, "disagree": 0}, "mean_difference": -0.607, "mean_absolute_difference_as_percent_of_the_mean_size": 29.9, "mean_absolute_difference_in_changes_between_members_as_percent_of_their_mean_size": 7.7}}}]}